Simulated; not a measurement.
{"formula": "SnSe", "space_group": "R3m", "property": "band gap", "method": {"name": "HSE06, without phonons or spin–orbit coupling, but for the values that name the coupling", "program": "dft", "known_error": "In our tests on 27 semiconductors to which it gave under 1 eV, HSE06 missed the measured gap by 0.2 eV on average."}, "notes": ["HSE06's band edges were sought on its k-mesh, at points where the ground state's bands lie at or near their edges, and where its own levels pointed to a narrower gap. So a place that symmetry doesn't fix is usually taken from those bands, and is only rough.", "The change that spin–orbit coupling makes to the gap is from HSE06 made self-consistent with it.", "In our tests on 16 gaps under 4 eV, HSE06 with the coupling was 0.2 eV narrower than measured on average, and it can be 1 eV narrower in an ionic crystal.", "Coordinates of k are in the reciprocal axes of the conventional cell."], "caution": "Some of these results are doubtful; see the notes after them.", "structure": {"cell": {"a": 4.224, "c": 10.494}, "sites": [["Sn", "3a", 0, 0, 0], ["Se", "3a", 0, 0, 0.4836]], "relaxed_in": "r²SCAN+rVV10", "starting_structure": "a calculated one from the Alexandria database"}, "values": {"band_gap_eV": 0.19, "gap_type": "direct", "valence_top_at": "near k = (0.48, 0.04, 0.47)", "conduction_bottom_at": "near k = (0.48, 0.04, 0.47)", "least_direct_gap_eV": 0.19, "band_gap_with_spin_orbit_eV": 0.0}, "measured": ["Measured on SnSe (orthorhombic distorted rock salt): band gap 0.9 eV (300 K, indirect).", "Measured on SnSe (Pnma): band gap 0.9 eV (indirect).", "Measured on SnSe (orthorhombic, Pnma): smallest direct gap 1.2 eV (300 K).", "Measured on SnSe (orthorhombic layered, Pnma): smallest direct gap 1.06 eV (single crystal, 300 K, spectroscopic ellipsometry)."], "ground_state": {"method": "r²SCAN+rVV10", "program": "dft", "energy_above_hull_meV_per_atom": 40, "band_gap_eV": 0.17, "band_gap_with_spin_orbit_eV": 0.0, "magnetic_order": "none"}, "notes_on_the_results": {"notes": ["With the coupling, any gap is under 0.05 eV.", "The remaining notes are on the crystal's structure and ground state.", "The crystal lies 40 meV per atom above another structure of this formula, one from the Materials Project in space group Pnma."]}, "run_times": {"this_property": ["HSE06 single point with band energies, 6 runs (2 atoms, 7×7×7 k-mesh): from 11 s to 16 s (both of those: bands at 15 k-points) on 16 vCPUs (AMD EPYC), summing to 83 s.", "HSE06+SOC single point with band energies, 3 runs (2 atoms, 7×7×7 k-mesh): from 83 s (bands at 2 k-points) to 1.7 min (bands at 14 k-points) on 16 vCPUs (AMD EPYC), summing to 4.6 min.", "Together these used 95 vCPU-minutes."]}}